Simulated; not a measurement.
{"formula": "Ac2In(SH)S4", "space_group": "Cmc2_1", "property": "refractive index and optical absorption", "method": {"name": "r²SCAN by independent particles, moved to HSE06's gap, without excitons, local fields, phonons or spin–orbit coupling", "program": "dft", "known_error": "In our tests on 54 crystals with direct gaps over 1.2 eV, it missed the refractive index measured below the gap by 3% on average, while Abbe numbers were about a quarter too high, and absorption near the edge was often only half the measured."}, "notes": ["The onsets share the error of HSE06's gap. In our tests on 150 semiconductors to which it gave 1 to 4 eV, HSE06 missed the measured gap by 0.3 eV on average, and was up to about 1 eV too narrow in ionic ones.", "The remaining notes are on the crystal's structure and ground state.", "The gap in r²SCAN is typically 20 to 30% too narrow, by our tests."], "values": {"refractive_index_at_long_wavelengths": 2.41, "electronic_permittivity": 5.79, "refractive_index_at_589_nm": 2.54, "refractive_index_at_589_nm_by_polarisation": {"along a": 2.52, "along b": 2.57, "along c": 2.54}, "birefringence_at_long_wavelengths": 0.043, "birefringence_at_589_nm": 0.043, "abbe_number": null, "onset_of_direct_absorption_at_1_per_μm_eV": 2.64, "onset_above_band_gap_eV": 0.28, "onset_of_direct_absorption_at_10_per_μm_eV": 3.77, "direct_absorption_at_589_nm_per_μm": 0, "efficiency_of_an_ideal_solar_cell_0.5_μm_thick_by_direct_absorption_percent": 10.2}, "structure": {"cell": {"a": 4.3, "b": 16.881, "c": 11.746}, "sites": [["In", "4a", 0, 0.095, 0], ["Ac", "4a", 0, 0.3666, 0.2102], ["Ac", "4a", 0, 0.3855, 0.8134], ["H", "4a", 0, 0.2288, 0.5103], ["S", "4a", 0, 0.0144, 0.8009], ["S", "4a", 0, 0.1492, 0.5141], ["S", "4a", 0, 0.1883, 0.1714], ["S", "4a", 0, 0.2062, 0.8576], ["S", "4a", 0, 0.4757, 0.5591]], "relaxed_in": "r²SCAN", "starting_structure": "a calculated one from the Alexandria database"}, "ground_state": {"method": "r²SCAN", "program": "dft", "energy_above_hull_meV_per_atom": 0, "magnetic_order": "none"}, "notes_on_the_results": {"notes": ["Every transition is moved up by 0.49 eV, which makes the least direct gap 2.35 eV, as in HSE06. That is also its band gap.", "The transition across r²SCAN's least direct gap, at Γ, is weak: its Kane energy 2|p|²/m is 0.61 eV, as a mean over polarisations (0.00 along a, 0.00 along b and 1.8 along c). The first transition at that point whose mean Kane energy is 1 eV or more lies 0.37 eV higher.", "Some polarisation reaches 1 per μm at 2.42 eV, and at 2.74 eV all of them do, a spread of 0.31 eV. By axis, it is first reached at 2.74 eV along a, 2.69 eV along b and 2.42 eV along c.", "Up to 9 eV, the mean ε₂, smoothed by 0.1 eV, has a peak of 11 at 6.7 eV.", "The mean index rises by 0.1349 from 656 to 486 nm, for an Abbe number of 11.4, which doesn't count, since the crystal absorbs at or near those wavelengths.", "Sunlight (AM1.5G) offers 8.1 mA/cm² above the band gap of 2.35 eV, of which a film 500 nm thick on a mirror, with no reflection at its front, absorbs 5.4. With only the radiative loss of a perfect absorber with that gap, a film's efficiency would be 10.2%."]}, "run_times": {"this_property": ["HSE06 single point with band energies (18 atoms, 24 k-points, bands at 4 k-points): 53 s on 32 vCPUs (Intel Xeon).", "r²SCAN single point with independent-particle optics, 2 runs (18 atoms, 40 k-points): 75 s (1 k-point for the optics, 79 empty bands) and 21 min (127 empty bands, k·p interpolation between the k-points) on 4 vCPUs (Intel Xeon).", "Together these used 1.9 vCPU-hours."]}}